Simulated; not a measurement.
{"formula": "Sc6WSb2", "space_group": "P-62m", "property": "Bader charges", "method": {"name": "r²SCAN, with Bader's analysis of the density", "program": "our DFT code", "known_error": "In our tests on over 100 crystals, our DFT code's and VASP's mean charges of an element differed by 0.01 e in the median, and by about 0.3 e at most, in perchlorates, where our DFT code's match a calculation with all the electrons."}, "notes": ["Sites are numbered by element in the order of the structure's list, and are given only where an element's atoms differ by 0.05 e or more.", "A Bader charge is not an oxidation state: in a salt it's usually smaller, and in an alloy it also counts how the atoms share the space.", "Our own script averages the atoms' charges, and gives any maximum of the density on a bond between two like atoms of a non-metal or metalloid to those atoms.", "Electrons between the atoms, as in an electride, count as an atom's unless the density has a maximum there.", "The values leave out spin–orbit coupling."], "structure": {"cell": {"a": 7.604, "c": 4.123}, "sites": [["Sc", "3f", 0.3949, 0, 0], ["Sc", "3g", 0.7623, 0, 0.5], ["W", "1a", 0, 0, 0], ["Sb", "2d", "1/3", "2/3", 0.5]], "relaxed_in": "r²SCAN", "starting_structure": "a calculated one from the Alexandria database"}, "values": {"mean_charges_e": {"Sc": 1.36, "W": -3.97, "Sb": -2.09}, "charges_of_unlike_sites_e": {"Sc1": 1.43, "Sc2": 1.29}, "mean_basin_volumes_Å3": {"Sc": 13.4, "W": 46.1, "Sb": 40.0}}, "ground_state": {"method": "r²SCAN", "program": "our DFT code", "energy_above_hull_meV_per_atom": 33, "magnetic_order": "none"}, "run_times": {"this_property": ["Our DFT code, r²SCAN single point with Bader charges (9 atoms, 588 k-points): 36 s on 4 vCPUs (AMD EPYC)."]}}